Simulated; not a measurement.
{"formula": "Fe2(C2O4)(HPO4)2·4H2O", "space_group": "P2_1/c", "property": "Bader charges", "method": {"name": "r²SCAN+U+rVV10 (U = 2.5 eV on Fe), with Bader's analysis of the density", "program": "our DFT code", "known_error": "In our tests on over 100 crystals, our DFT code's and VASP's mean charges of an element differed by 0.01 e in the median, and by about 0.3 e at most, in perchlorates, where our DFT code's match a calculation with all the electrons."}, "notes": ["Sites are numbered by element in the order of the structure's list, and are given only where an element's atoms differ by 0.05 e or more.", "A Bader charge is not an oxidation state: in a salt it's usually smaller, and in an alloy it also counts how the atoms share the space.", "Our own script averages the atoms' charges, and gives any maximum of the density on a bond between two like atoms of a non-metal or metalloid to those atoms.", "The remaining notes are on the crystal's structure and ground state.", "In our tests on oxides, the gap in r²SCAN with a U missed measured ones by 0.5 eV on average, and was about as often too wide as too narrow.", "r²SCAN+U+rVV10 can choose the wrong magnetic order, or give one to a crystal that really has none."], "structure": {"cell": {"a": 7.035, "b": 9.225, "c": 9.452, "beta": 102.58}, "sites": [["Fe", "4e", 0.1878, 0.1861, 0.4665], ["H", "4e", 0.1848, 0.6797, 0.4553], ["H", "4e", 0.2739, 0.6318, 0.6691], ["H", "4e", 0.2438, 0.5174, 0.464], ["H", "4e", 0.4133, 0.1772, 0.2012], ["H", "4e", 0.4897, 0.6598, 0.4355], ["C", "4e", 0.4668, 0.5362, 0.0632], ["P", "4e", 0.0394, 0.6014, 0.7841], ["O", "4e", -0.0012, 0.193, 0.5892], ["O", "4e", 0.0417, 0.0603, 0.3162], ["O", "4e", 0.1089, 0.1342, 0.8568], ["O", "4e", 0.2478, 0.6511, 0.7681], ["O", "4e", 0.2892, 0.6131, 0.5014], ["O", "4e", 0.319, 0.0138, 0.5978], ["O", "4e", 0.3862, 0.1784, 0.0948], ["O", "4e", 0.4325, 0.1424, 0.3792]], "relaxed_in": "r²SCAN+U+rVV10 (U = 2.5 eV on Fe)", "starting_structure": "a calculated one from the Materials Project"}, "values": {"mean_charges_e": {"Fe": 2.03, "H": 0.65, "C": 1.76, "P": 3.89, "O": -1.37}, "charges_of_unlike_sites_e": {"O1": -1.49, "O2": -1.49, "O3": -1.5, "O4": -1.47, "O5": -1.24, "O6": -1.23, "O7": -1.27, "O8": -1.25}, "mean_basin_volumes_Å3": {"Fe": 7.7, "H": 1.6, "C": 4.3, "P": 2.8, "O": 15.7}}, "ground_state": {"method": "r²SCAN+U+rVV10", "program": "our DFT code", "energy_above_hull_meV_per_atom": 20, "magnetic_order": "antiferromagnetic"}, "run_times": {"this_property": ["Our DFT code, r²SCAN+U+rVV10 single point with Bader charges (128 atoms, 36 k-points, spin-polarised): 4.1 min on 16 vCPUs (Intel Xeon)."]}}